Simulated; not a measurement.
{"formula": "FeBO3", "space_group": "R-3c", "property": "relaxed structure and ground state", "method": {"name": "vdW-DF2", "program": "VASP 6.6.1", "in_general": "The crystal is relaxed with density functional theory in VASP, a plane-wave PAW code, using vdW-DF2, a nonlocal van der Waals functional, with spin. DFT starts from a learned potential's guess (PET-MAD or PET-OMat) where that lies near the starting structure, and from the starting structure too where the guess goes far. A few collinear magnetic orders are tried wherever a moment survives, and the relaxation keeps the starting symmetry unless such an order lowers it. All this is at 0 K, for perfectly ordered crystals, without zero-point energy, spin–orbit coupling or a Hubbard U. VASP gives the energies, forces and stresses, and our own optimiser moves the atoms and the cell, with the stress corrected for the finite cutoff.", "caveats": ["This functional's exchange is a GGA's, which makes a magnetic insulator's gap far too narrow, or closes it. In our test rev-vdW-DF2 gave NiCl₂ 1.0 eV, where HSE06 gave 4.2."]}, "notes": ["This functional's exchange is a GGA's, which makes a magnetic insulator's gap far too narrow, or closes it. In our test rev-vdW-DF2 gave NiCl₂ 1.0 eV, where HSE06 gave 4.2."], "structure": {"cell": {"a": 4.723, "c": 14.872}, "sites": [["Fe", "6b", 0, 0, 0], ["B", "6a", 0, 0, 0.25], ["O", "18e", 0.2944, 0, 0.25]], "relaxed_in": "vdW-DF2", "starting_structure": "a measured one from the Crystallography Open Database", "before_relaxation": {"space_group": "R-3c", "cell": {"a": 4.626, "c": 14.493}, "sites": [["Fe", "6b", 0, 0, 0], ["B", "6a", 0, 0, 0.25], ["O", "18e", 0.2981, 0, 0.25]]}}, "values": {"volume_Å3_per_atom": 9.58, "density_g_per_cm3": 3.98, "formation_energy_eV_per_atom": -2.06, "band_gap_eV": 0.71, "least_direct_gap_eV": 0.71, "magnetic_order": "antiferromagnetic", "net_spin_moment_μB_per_formula_unit": 0.0, "largest_atomic_spin_moment_μB": 3.71}, "measured": ["Measured at an unlisted temperature: a = 4.626 Å and c = 14.493 Å (Diehl, Solid State Communications, 1975; COD 1511131). The relaxed volume is 7.0% larger. In the measured cell, the relaxed fractional coordinates put every atom within 0.02 Å of its measured place."], "notes_on_the_results": {"notes": ["Relaxed FeBO₃: space group R-3c, 10 atoms in the primitive cell, 9.58 Å³ per atom, 3.98 g/cm³", "Neighbours: Fe has 6 O at 2.08 Å [FeO₆ octahedron]. B has 3 O at 1.39 Å. O has 1 B at 1.39 Å and 2 Fe at 2.08 Å. The shortest Fe–Fe distance is 3.68 Å.", "Formation energy: −2.060 eV per atom, from ferromagnetic bcc Fe (space group Im-3m), α-rhombohedral B (space group R-3m) and O₂ molecules.", "Magnetism: antiferromagnetic, with no net moment. Spins are opposed in all of the Fe–Fe pairs at 3.68 Å and in none at 4.72 Å. The spins form alternating (001) layers, 2.5 Å apart. The moments within atomic spheres, whose radii are about 0.4 of each atom's shortest bond and so grow with it, are Fe ±3.71 μB.", "This is the lowest state found from seven collinear starts. On the structure relaxed from parallel spins, rougher runs with fewer k-points give the states these energies in meV per Fe, by the share of Fe–Fe pairs that are opposed: this order (all at 3.70 Å and none at 4.75 Å), −237; 2/3 at 3.70 Å and 2/3 at 4.75 Å, −169; half at 3.70 Å and 2/3 at 4.75 Å, −151; half at 3.70 Å and none at 4.75 Å, −137; parallel, 0. With each relaxed and with the full k-points, this state lies 244 meV per Fe below parallel spins. The list leaves out further states, from −118 up. In the list, the state at 0 is a metal.", "Band gap (vdW-DF2): 0.71 eV, direct, at the zone-boundary point k = (0.5, 0, 0.5). Here k is in the reciprocal axes of the conventional cell."]}, "run_times": {"this_calculation": ["VASP, vdW-DF2 single point, 7 runs (10 atoms): from 40 s (196 k-points, light settings) to 3.0 min (675 k-points, spin-polarised) on 16 vCPUs, summing to 10 min.", "VASP, vdW-DF2 single point, 4 runs (20 atoms, spin-polarised, light settings): from 99 s to 2.1 min (both of those: 100 k-points) on 32 vCPUs, summing to 7.5 min.", "The learned potential PET-OMat, finite-difference Hessian to precondition DFT's relaxation, 2 runs (10 atoms): 8 s each on 4 vCPUs (Intel Xeon).", "VASP, vdW-DF2 relaxation, 2 runs (10 atoms, spin-polarised): 2.7 min (100 k-points, 3 steps) and 3.2 min (200 k-points, 4 steps) on 16 vCPUs (AMD EPYC).", "VASP, vdW-DF2 single point with band energies (10 atoms, 200 k-points, bands at 279 k-points, spin-polarised): 6.8 min on 16 vCPUs (AMD EPYC).", "Together these used 10 vCPU-hours."]}}